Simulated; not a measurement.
{"formula": "Bi3(TeO6)(BO3)", "space_group": "P6_3", "property": "an insulator's quasiparticle gap, as photoemission measures it", "method": {"name": "G₀W₀, starting from the crystal as relaxed in r²SCAN", "program": "dft", "settings": {"start": "r²SCAN"}, "as_run": ["G₀W₀ from r²SCAN, by the DFT code, on the structure that r²SCAN relaxed in the DFT code, with the screening's full dependence on frequency and without spin–orbit coupling or phonons."], "by_quantity": ["band gap, least direct gap: G₀W₀ from r²SCAN"], "in_general": "One step of many-body perturbation theory corrects a starting functional's band edges for screened exchange and correlation. Excitons, phonons and spin–orbit coupling, which usually lower absorption edges, are left out. Started from r²SCAN it averaged 0.1 eV above 24 simple solids' measured gaps, and started from HSE06 0.3, scattering by 0.2. From r²SCAN, shallow filled d levels left gaps too narrow, by 1.4 eV in CuCl and 0.5 in ZnO, probably partly because our basis is incomplete. The DFT code calculates the quasiparticle levels. Our own scripts extrapolate them in plane waves and k-points, interpolate the corrections onto the crystal's denser bands, and for heavy atoms may estimate spin–orbit coupling from its effect in r²SCAN."}, "notes": ["G₀W₀ from r²SCAN, by the DFT code, on the structure that r²SCAN relaxed in the DFT code, with the screening's full dependence on frequency and without spin–orbit coupling or phonons."], "caution": "Some of these results are doubtful; see the notes after them.", "values": {"band_gap_by_G₀W₀_from_r²SCAN_in_eV": 4.5, "least_direct_gap_by_G₀W₀_from_r²SCAN_in_eV": 4.64, "excess_of_the_least_direct_gap_over_the_band_gap_by_G₀W₀_from_r²SCAN_in_eV": 0.13}, "structure": {"cell": {"a": 8.798, "c": 5.87}, "sites": [["Bi", "6c", 0.0491, 0.3466, 0], ["B", "2a", 0, 0, 0.1851], ["Te", "2b", "1/3", "2/3", 0.5275], ["O", "6c", 0.079, 0.1799, 0.6798], ["O", "6c", 0.1249, 0.5842, 0.7161], ["O", "6c", 0.2141, 0.7538, 0.3395]], "relaxed_in": "r²SCAN", "starting_structure": "a measured one from the Crystallography Open Database"}, "notes_on_the_results": {"notes": ["Band gap by G₀W₀: 4.50 eV, indirect, from a point near k = (0, 0, 0.19) to Γ. At their nearest, the two edges' k-points lie 0.20 Å⁻¹ apart. The least direct gap is 4.64 eV, at a point near k = (0, 0, 0.1). Here k is in the reciprocal axes of the conventional cell.", "In r²SCAN, G₀W₀'s two edge states lie 3.34 eV apart. With bare exact exchange in place of r²SCAN's exchange and correlation they would lie 10.7 eV apart, so screening takes back 6.2 eV. The quasiparticles' weights Z are 0.78 at the top and 0.83 at the bottom.", "Convergence: 16 k-points, with the screening and the empty bands cut off at 100 eV, give an unconverged 3.99 eV. Extrapolating the mesh, from 8 and 16 points, changes that by 0.00 eV. Extrapolating the basis, by runs with harder PAW files and cutoffs of up to 260 eV on a coarser mesh, and by a remainder that is fitted to higher cutoffs in small cells, changes it by +0.51 eV. An edge lies between the mesh's points, where the correction is interpolated. The numerical error is about ±0.09 eV, mostly from the basis.", "Spin–orbit coupling narrows r²SCAN's gap by 0.45 eV, and with its effect on each edge G₀W₀ would give about 4.06 eV."], "on_the_method": {"caveats": ["An edge lies between the mesh's points, where the correction is interpolated. The numerical error is about ±0.09 eV, mostly from the basis."], "uncertainty_of_the_calculation": {"band gap": "0.09 eV"}}}, "run_times": {"this_calculation": ["G₀W₀@r²SCAN quasiparticle energies with their ground state, 3 runs (28 atoms): from 46 s (2×2×2 k-mesh, 1,012 bands, 100 eV screening cutoff) to 55 s (2 k-points, 1,103 bands, 105 eV screening cutoff) on 4 vCPUs (Intel Xeon), summing to 2.5 min.", "G₀W₀@r²SCAN quasiparticle energies with their ground state, 2 runs (28 atoms): 50 s (16 k-points, 1,012 bands, 100 eV screening cutoff) and 67 s (2 k-points, 2,036 bands, 165 eV screening cutoff) on 16 vCPUs.", "G₀W₀@r²SCAN quasiparticle energies with their ground state (28 atoms, 2 k-points, 3,888 bands, 260 eV screening cutoff): 81 s on 60 vCPUs (AMD EPYC).", "r²SCAN single point with band energies, 2 runs (28 atoms, 36 k-points): 14 s (bands at 2 k-points) and 34 s (bands at 5 k-points) on 4 vCPUs.", "r²SCAN+SOC single point with band energies (28 atoms, 36 k-points, with a search for the band edges over many further k-points): 43 s on 16 vCPUs (Intel Xeon).", "Together these used 2.3 vCPU-hours."]}}